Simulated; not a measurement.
{"material": "amorphous Co₆₆B₁₈Hf₁₆", "nominal_atomic_percent": {"B": 18.0, "Co": 66.0, "Hf": 16.0}, "how_its_cells_were_made": "The learned potential PET-OMat-S 1.0 cooled 4 melts of about 100 atoms (starting temperature 3600 to 4300 K) at 100 to 120 K/ps, with its pressure corrected to DFT's, to 45% of their starting temperature, and then to 300 K in a few ps. VASP, in r²SCAN at one k-point, with collinear spin from a ferromagnetic start, then relaxed each glass's atoms and volume at 0 K. So fast a quench leaves more disorder than a real glass has, and the composition may really crystallise or unmix.", "cell": "Number 2 of 3. One cell's values scatter about the glass's.", "atoms_in_the_cell": {"B": 18, "Co": 66, "Hf": 16}, "structure": {"method": "A learned potential's quench, relaxed in r²SCAN by VASP.", "cubic_cell_side_angstrom": 10.421, "positions_angstrom": {"B": [[6.77, 6.45, 9.09], [4.9, 6.35, 6.56], [9.85, 7.22, 9.2], [2.51, 4.62, 2.19], [0.92, 5.45, 7.21], [9.94, 4.5, 7.72], [8.42, 1.76, 6.19], [8.01, 7.96, 6.35], [4.22, 7.03, 3.59], [6.57, 4.73, 8.43], [9.06, 3.61, 3.33], [1.05, 9.9, 7.51], [3.56, 7.37, 7.49], [7.06, 8.83, 1.13], [5.48, 4.03, 4.45], [9.76, 6.33, 0.45], [9.81, 0.42, 7.07], [4.81, 8.67, 4.28]], "Co": [[4.02, 3.7, 1.13], [0.77, 3.94, 3.11], [2.96, 9.24, 7.08], [1.12, 7.59, 10.32], [9.24, 5.75, 2.93], [3.1, 8.71, 3.0], [3.51, 8.1, 9.34], [9.3, 10.1, 1.63], [3.7, 3.48, 6.19], [6.81, 9.04, 4.7], [9.24, 7.45, 4.78], [5.03, 5.26, 2.69], [8.04, 1.94, 2.75], [2.17, 9.95, 9.25], [1.82, 2.18, 4.61], [3.42, 3.66, 3.64], [5.61, 2.52, 3.05], [8.76, 8.06, 0.32], [3.29, 1.45, 10.05], [5.05, 0.07, 3.38], [10.3, 2.54, 6.77], [2.31, 6.16, 3.57], [8.09, 3.76, 7.26], [4.61, 0.2, 8.72], [0.89, 0.89, 0.55], [3.56, 7.68, 5.45], [1.1, 6.72, 5.65], [9.81, 3.14, 9.12], [4.9, 6.16, 8.53], [1.36, 7.58, 7.95], [1.02, 0.04, 3.16], [6.96, 1.03, 4.75], [9.59, 6.53, 7.27], [0.87, 0.39, 5.72], [8.55, 1.44, 0.26], [9.94, 8.81, 6.71], [0.38, 5.45, 9.31], [9.72, 2.21, 4.61], [7.18, 4.27, 2.85], [2.06, 9.37, 1.06], [4.18, 5.46, 4.95], [5.03, 10.18, 5.88], [2.92, 5.62, 7.02], [8.54, 1.41, 8.3], [1.65, 3.71, 7.92], [8.09, 8.02, 8.44], [0.81, 1.39, 8.61], [5.77, 4.38, 6.53], [10.35, 1.91, 2.32], [7.14, 10.06, 9.76], [5.96, 7.8, 10.2], [1.02, 5.61, 1.35], [1.28, 8.7, 4.75], [2.61, 5.71, 9.42], [4.46, 1.83, 4.92], [8.14, 8.23, 2.84], [5.64, 8.06, 2.54], [6.98, 0.02, 2.22], [7.76, 10.08, 6.8], [8.42, 5.49, 9.26], [7.36, 3.16, 9.43], [1.73, 4.39, 5.34], [7.09, 6.25, 7.08], [3.03, 10.26, 4.73], [7.38, 3.28, 4.98], [5.89, 4.87, 0.03]], "Hf": [[9.88, 9.73, 9.36], [0.34, 7.86, 2.43], [4.59, 9.67, 0.76], [1.62, 3.39, 0.18], [6.15, 1.77, 7.27], [5.75, 8.5, 7.61], [2.84, 1.35, 7.12], [9.09, 3.96, 0.96], [9.56, 4.88, 5.29], [9.17, 10.08, 4.37], [7.25, 6.36, 1.43], [3.01, 1.44, 2.33], [6.61, 6.42, 4.6], [4.21, 3.7, 8.81], [5.9, 1.98, 0.55], [3.65, 6.69, 1.1]]}}, "density": {"method": "The volume that VASP's r²SCAN gave after the learned potential's quench.", "known_error": "Against 31 measured amorphous metals it was 3% high on average, and its root-mean-square error in a change was 9%.", "g_per_cm3": 10.2}}